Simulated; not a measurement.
{"formula": "La2Ir4GaP3", "space_group": "P-4m2", "property": "orbital make-up of the electronic states", "method": {"name": "r²SCAN, with Löwdin's projections of the states", "program": "our DFT code", "known_error": "In our tests on 61 crystals, our DFT code and VASP agreed within 0.05 eV on a centre and 1 point on a share nine times in ten, but another choice of orbitals often changes a share by 10 to 60% of itself, and typically moves a centre by 0.1 eV, or by 0.3 for an early metal's d and 0.7 for a metal's p."}, "notes": ["Our DFT code projects the states on free atoms' orbitals, made orthogonal by Löwdin's method, and our own script averages over energy, so counts and shares are approximate.", "A shell's centre is the mean energy of the middle 80% of its filled states, over all its element's atoms, and its marks are the means around their 10% and 90% points. Its count includes its share of the bonds, so a formally empty shell has one too.", "Energies are from the Fermi level, and states are counted down to −12 eV, or −17 for La 5d, Ga 4s, Ga 4p and P 3p. A shell may have gaps between its marks, so its centre is a mean and needn't be a level. Weight in a distant band can pull a mark far out, and the centre too.", "Densities of states are of both spins, and are converged to about 5%, except beside narrow peaks and in dips. Those at the Fermi level are averaged over about 0.1 eV, so beside a steep edge they take in its tail.", "The rest of the states lies in shells that aren't named, such as most elements' outer s, or in no orbital, as between the atoms. Most metals' empty p shells aren't projected on, so their neighbours' counts and shares take in part of that weight.", "The d shell of La is wide enough to take in part of the neighbours' states, so its weight in the filled states and at the Fermi level can be too high.", "The f shell of La is empty in the free atom, so its count is mixed in from other states, and its weight in the filled states and at the Fermi level depends much on the projection.", "These states are calculated without spin–orbit coupling, which would split Ir 5d."], "structure": {"cell": {"a": 4.161, "c": 9.987}, "sites": [["La", "2g", 0, 0.5, 0.2541], ["Ir", "1a", 0, 0, 0], ["Ir", "1b", 0.5, 0.5, 0], ["Ir", "2g", 0, 0.5, 0.631], ["Ga", "1c", 0.5, 0.5, 0.5], ["P", "1d", 0, 0, 0.5], ["P", "2g", 0, 0.5, 0.8657]], "relaxed_in": "r²SCAN", "starting_structure": "a calculated one from the Alexandria database"}, "values": {"filled_shells": {"La 5d": {"electrons_per_atom": 2.3, "centre_eV": -3.31, "lower_mark_eV": null, "upper_mark_eV": -0.5}, "La 4f": {"electrons_per_atom": 0.2, "centre_eV": -2.27, "lower_mark_eV": -5.6, "upper_mark_eV": -0.3}, "Ir 5d": {"electrons_per_atom": 7.9, "centre_eV": -3.48, "lower_mark_eV": -6.1, "upper_mark_eV": -1.5}, "Ga 4s": {"electrons_per_atom": 1.1, "centre_eV": -7.3, "lower_mark_eV": -9.4, "upper_mark_eV": -2.2}, "Ga 4p": {"electrons_per_atom": 2.0, "centre_eV": null, "lower_mark_eV": null, "upper_mark_eV": -0.5}, "P 3p": {"electrons_per_atom": 3.4, "centre_eV": -5.26, "lower_mark_eV": -7.5, "upper_mark_eV": -1.4}}, "states_at_the_fermi_level_per_eV_per_atom": 0.55, "mean_states_per_eV_per_atom_in_ranges_from_the_fermi_level": {"−1.5 to 0 eV": 0.48, "−0.3 to 0 eV": 0.44, "0 to 0.3 eV": 0.61, "0 to 1.5 eV": 0.44}, "shares_at_the_fermi_level_percent": {"Ir 5d": 33, "La 5d": 28, "P 3p": 15, "Ga 4p": 10, "La 4f": 4, "Ga 4s": 2, "the rest": 10}, "states_at_the_fermi_level_per_eV_per_atom_of_its_element": {"La 5d": 0.76, "La 4f": 0.11, "Ir 5d": 0.44, "Ga 4s": 0.092, "Ga 4p": 0.54, "P 3p": 0.26}}, "ground_state": {"method": "r²SCAN", "program": "our DFT code", "energy_above_hull_meV_per_atom": 58, "magnetic_order": "none"}, "notes_on_the_results": {"notes": ["Part of Ga 4p lies far down, among the s bands, which pull its lower mark down to −10.7 eV, and can pull its centre too, which comes out at −4.04 eV, so neither is given as a value.", "Part of La 5d lies far down, among the s bands, which pull its lower mark down to −9.3 eV, so that isn't given as a value.", "Within 1.5 eV of the Fermi level the density of states, per eV and atom and averaged over about 0.1 eV, is highest (0.68) at +0.45 eV. It stays above half of that from −0.28 to +0.78 eV. Within 1.5 eV of the Fermi level it is lowest (0.25) at the upper end of that range."]}, "run_times": {"this_property": ["Our DFT code, r²SCAN single point with density of states (10 atoms, 324 k-points, 1,792-point k-mesh for the density of states): 29 s on 16 vCPUs (AMD EPYC)."]}}